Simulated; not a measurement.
{"formula": "BaSrMnCu2As2O2", "space_group": "I4mm", "property": "magnetic moments under pressure", "method": {"name": "r²SCAN, from cells of slightly less and more volume with the shape and atoms relaxed, at 0 K", "program": "dft", "known_error": "In our tests of r²SCAN on three strongly magnetic metals, the net moment's fall with pressure was within 12% of the measured one in two of them, but three times too small in YFe₂, and in 29 crystals whose d ln m/d ln V was 1 or more, another meta-GGA found no magnetic order in half, and typically differed by a factor of two in the rest."}, "notes": ["The remaining notes are on the crystal's structure and ground state.", "r²SCAN can give a metal moments that are too large, or that the real one lacks, and can choose the wrong order."], "structure": {"cell": {"a": 4.087, "c": 18.582}, "sites": [["Ba", "2a", 0, 0, 0], ["Sr", "2a", 0, 0, 0.1901], ["Mn", "2a", 0, 0, 0.6081], ["Cu", "4b", 0, 0.5, 0.338], ["As", "2a", 0, 0, 0.4098], ["As", "2a", 0, 0, 0.7648], ["O", "4b", 0, 0.5, 0.1028]], "relaxed_in": "r²SCAN", "starting_structure": "a calculated one from the Open Quantum Materials Database"}, "values": {"log_moment_slope_with_log_volume": 0.45, "hydrostatic_bulk_modulus_GPa": 78.9}, "ground_state": {"method": "r²SCAN", "program": "dft", "energy_above_hull_meV_per_atom": 15, "magnetic_order": "ferromagnetic"}, "notes_on_the_results": {"notes": ["With 2% less and more volume (steps of 0.02 in ln V), and the shape and atoms relaxed, in the same magnetic order, the pressure changes by +1.66 and −1.50 GPa, which is a bulk modulus of 78.9 GPa. Each 1% of volume changes a by 0.21% and c by 0.57%.", "The integral of the spin density's size, which is 0.53 μB per atom, changes by −0.91% when squeezed and by +0.88% when stretched, so d ln m/d ln V is 0.45. The net moment changes by −0.007 and +0.010 μB per formula unit."]}, "run_times": {"this_property": ["r²SCAN relaxation in a fixed cell, 5 runs (9 atoms, 576 k-points, spin-polarised): from 19 s (1 step) to 36 s (4 steps) on 16 vCPUs (AMD EPYC), summing to 2.2 min."]}}